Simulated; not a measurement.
{"formula": "Y2CoRhGa", "space_group": "Imm2", "property": "magnetocrystalline anisotropy and orbital moments", "method": {"name": "r²SCAN with spin–orbit coupling, in the projected form, by second variation, summed by tetrahedra", "program": "dft", "known_error": "On 20 ferromagnetic metals in our tests, given their measured structures and orders, it had the measured easy direction for 16 and the anisotropy constant within a factor of two for 10, but another order can reverse its sign. r²SCAN has no unique form for spins that can tilt. On 60 random magnets with small cells, in the DFT code but with smearing, older PAW data and coarser k-meshes, the spin–orbit part in its multicollinear form, which we trust less, differed from the projected form's by a median of 21%, and had the other sign for 6. In the projected form, second variation came within 10% of self-consistent runs for 56 of the 58 of those that had both."}, "notes": ["The anisotropy is for 0 K, and includes the dipolar energy. We haven't tested the orbital moments against measurements.", "The remaining notes are on the crystal's structure and ground state.", "r²SCAN puts the magnetic metals Cr, Fe and Co too low in energy beside many of their compounds, so one that has been made can seem unstable, most of all where that element is among its competing phases.", "r²SCAN can give a metal moments that are too large, or that the real one lacks, and can choose the wrong order."], "structure": {"cell": {"a": 4.196, "b": 8.341, "c": 5.507}, "sites": [["Y", "4d", 0, 0.2928, 0], ["Co", "2a", 0, 0, 0.2662], ["Rh", "2a", 0, 0, 0.7133], ["Ga", "2b", 0, 0.5, 0.5118]], "relaxed_in": "r²SCAN", "starting_structure": "a calculated one from the Open Quantum Materials Database"}, "values": {"anisotropy_constant_MJ_per_m3": 0.3, "anisotropy_energy_meV_per_magnetic_atom": 0.18, "easy_axis": "c", "hard_axis": "a", "direction_is_clear_of_the_k_point_error": true, "spin_magnetisation_T": 0.12, "orbital_moments_μB": {"spins along c": {"Y": -0.005, "Co": 0.082, "Rh": 0.011}, "spins along b": {"Y": -0.001, "Co": 0.079, "Rh": 0.014}}}, "ground_state": {"method": "r²SCAN", "program": "dft", "energy_above_hull_meV_per_atom": 67, "magnetic_order": "ferromagnetic"}, "notes_on_the_results": {"notes": ["Spin–orbit coupling is added to the collinear state by second variation. In r²SCAN the spin moments within atomic spheres are Y −0.07, Co 1.28, Rh 0.14 μB.", "The easiest direction is c. Spins along b cost 0.183 meV per magnetic atom more, and along a, the hardest, 0.378. The barrier between the first two is K = 0.303 MJ/m³, to within about 0.128 from the k-points and how they are summed.", "In meV per magnetic atom, the energy along b less that along c is made of +0.160 from spin–orbit coupling in second variation with smearing, +0.020 from removing the smearing and +0.003 from the dipolar fields between the atoms (without a sample's shape). Half the change in each element's spin–orbit energy is Y +0.030, Co +0.121, Rh −0.019, Ga +0.024. That splits what two elements cause together equally between them, and would add up to the first part if second order were exact.", "Orbital moments are means over a site's atoms, projected on orthogonalised (Löwdin) atomic orbitals, in second variation, and positive where parallel to the atom's spin.", "The anisotropy field 2|K|/M would be 6.1 T and the hardness 4.95, but no field, magnetic hardness or energy product is given as a value where μ₀M is under 0.2 T.", "The dipolar part is summed over the spin density of the run without spin–orbit coupling. It leaves out each atom's field on itself, taking an atom to be all the points that lie nearest to it. With touching spheres as the atoms, it would be +0.005 meV per magnetic atom, in place of +0.003.", "In its projected form, r²SCAN sees the spin density only along the direction that is being tested, so a tilt of the spins away from that direction has no exchange field.", "The finest k-mesh has 14,580 points. The directions' energies are summed on it by tetrahedra, which have no smearing but converge more slowly with the k-mesh. The density, the spin and orbital moments and the elements' shares have a Gaussian smearing of 0.1 eV. The PAW data and the cutoff, of 561 eV, are the defaults of the DFT code."]}, "run_times": {"this_property": ["r²SCAN single point (5 atoms, 540 k-points, spin-polarised): 32 s on 4 vCPUs (Intel Xeon).", "NumPy and SciPy, dipolar sum over the spin density: 2 s on 4 vCPUs (Intel Xeon).", "r²SCAN single point with force-theorem magnetic anisotropy, continued from the converged state, 2 runs (5 atoms, 540 k-points, spin-polarised): 3.6 min (4,320-point k-mesh for the non-self-consistent bands) and 8.5 min (14,580-point k-mesh for the non-self-consistent bands) on 4 vCPUs (Intel Xeon).", "Together these used 51 vCPU-minutes."]}}